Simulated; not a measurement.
{"formula": "KMo3O9", "space_group": "C2/m", "property": "the band gap as a Kohn–Sham gap plus an explicit derivative discontinuity", "method": {"name": "the GLLB-SC potential, starting from the crystal as relaxed in r²SCAN+U (U = 2.7 eV on Mo)", "program": "GPAW 26.7.0", "run_in": "GLLB-SC", "in_general": "Kuisma and colleagues' potential (2010) models exact exchange, and jumps when an electron is added. It runs self-consistently on the ground state's structure, in any antiferromagnetic order, without spin–orbit coupling. Against measured gaps (Tran and Blaha's list, 2017), at measured cells, ours err by 0.35 eV without bias for 29 common s–p semiconductors. They average 0.8 eV too high for 19 wide-gap insulators, and 0.9 too low for four copper(I) compounds. GPAW gives the levels and the discontinuity, and our own scripts find the band edges. Any check in JDFTx uses pseudopotentials from an atomic solver of our own, since it can't read GPAW's files.", "caveats": ["GLLB-SC is erratic for antiferromagnets. In our tests Fe₂O₃'s gap lay 2.8 eV over the measured one, and those of MnO, Cr₂O₃, CoO and NiO 0.3 to 1.3 under."]}, "notes": ["GLLB-SC is erratic for antiferromagnets. In our tests Fe₂O₃'s gap lay 2.8 eV over the measured one, and those of MnO, Cr₂O₃, CoO and NiO 0.3 to 1.3 under. Where a second program found a gap too, that differed from GPAW's by up to 0.9 eV."], "caution": "Some of these results are doubtful; see the notes after them.", "values": {"band_gap_in_GLLB-SC_in_eV": 1.04, "excess_of_the_least_direct_gap_over_the_band_gap_in_GLLB-SC_in_eV": 0.02}, "structure": {"cell": {"a": 14.634, "b": 7.666, "c": 6.409, "beta": 92.4}, "sites": [["K", "4i", 0.1909, 0, 0.8391], ["Mo", "4i", 0.3768, 0, 0.3616], ["Mo", "8j", 0.0604, 0.2399, 0.2665], ["O", "4g", 0, 0.2442, 0], ["O", "4i", 0.0374, 0, 0.2942], ["O", "4i", 0.2763, 0, 0.4856], ["O", "4i", 0.3481, 0, 0.102], ["O", "4i", 0.4609, 0, 0.6943], ["O", "8j", 0.0826, 0.2634, 0.5861], ["O", "8j", 0.1702, 0.2348, 0.1993]], "relaxed_in": "r²SCAN+U (U = 2.7 eV on Mo)", "starting_structure": "a measured one from the Crystallography Open Database"}, "notes_on_the_results": {"notes": ["Band gap in GLLB-SC, by GPAW, on the structure and in the magnetic order that r²SCAN+U gave: 1.04 eV, indirect, from the zone-boundary point k = (0.5, 0.5, 0) to the zone-boundary point k = (0.5, 0.5, −0.5). The least direct gap is 1.06 eV, at the zone-boundary point k = (0.5, 0.5, 0). It began from free atoms with the ground state's moments, so a shell that has a choice of orbitals may have filled others than the ground state's. Here k is in the reciprocal axes of the conventional cell.", "The Kohn–Sham levels lie 0.77 eV apart, and the derivative discontinuity raises the empty ones by 0.27 eV.", "Band gap in r²SCAN+U itself, by our DFT code in the ground state: 0.84 eV, indirect, from the zone-boundary point k = (0.5, 0.5, 0) to the zone-boundary point k = (0.5, 0.5, −0.5).", "Moments within atomic spheres in GLLB-SC: Mo 0.01 to 0.46 μB (r²SCAN+U has 0.00 to 0.18)."], "on_the_method": {"caveats": ["The least direct gap is 1.06 eV, at the zone-boundary point k = (0.5, 0.5, 0). It began from free atoms with the ground state's moments, so a shell that has a choice of orbitals may have filled others than the ground state's."]}}, "run_times": {"this_calculation": ["GPAW, GLLB-SC ground state and band-edge search (26 atoms, 48 k-points, spin-polarised): 71 min on 16 vCPUs (AMD EPYC)."]}}